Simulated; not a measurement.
{"formula": "CoPdO2", "space_group": "R-3m", "property": "the bulk modulus, at the volume where the RPA's energy is least", "method": {"name": "the RPA on the bulk modulus, starting from the crystal as relaxed in r²SCAN+U (U = 2.3 eV on Co)", "program": "VASP 6.6.1; our DFT code", "by_quantity": ["bulk modulus: RPA; Reuss's bound; only a stand-in for this quantity"], "in_general": "Exact exchange plus correlation in the random-phase approximation (RPA), on r²SCAN's orbitals, at five volumes, without vibrations. The ground state's own method gives the curve's shape. Against measurements listed by Goldzak et al. (2022) and Levämäki et al. (2014), it missed on average by 2% for seven simple insulators, 4% for ten nonmagnetic transition metals and 7% for five soft metals. r²SCAN missed by 3, 8 and 6%. VASP gives the exchange and correlation energies, or our DFT code for a soft metal, and in a check the other repeats them. Our own scripts choose the cells, combine and extrapolate the runs, and fit the curve.", "caveats": ["The error is judged from the energies' scatter and their changes with the settings, and from the error of the volume, on which a modulus depends steeply. It leaves out the RPA's own error."]}, "notes": ["VASP calculated the energy by the RPA, with exact exchange, on r²SCAN's orbitals, at 8.40, 9.28, 10.26, 11.34 and 12.53 Å³ per atom. The cell's shape changes as it does under a slight pressure in r²SCAN+U. At each volume, r²SCAN+U relaxed the atoms.", "The error is judged from the energies' scatter and their changes with the settings, and from the error of the volume, on which a modulus depends steeply. It leaves out the RPA's own error. The calculations went as far as 108 k-points."], "structure": {"cell": {"a": 2.829, "c": 17.764}, "sites": [["Co", "3a", 0, 0, 0], ["Pd", "3b", 0, 0, 0.5], ["O", "6c", 0, 0, 0.3877]], "relaxed_in": "r²SCAN+U (U = 2.3 eV on Co)", "starting_structure": "a calculated one from the Materials Project"}, "values": {"bulk_modulus_by_the_RPA_in_GPa": "207 (Reuss's bound; only a stand-in for this quantity)"}, "notes_on_the_results": {"notes": ["Bulk modulus by the RPA: 207 ± 18 GPa, at zero pressure and without vibrations. That is at 10.40 Å³ per atom, where its energy is least.", "From the same cells r²SCAN+U gives 220 GPa, at its own 10.26 Å³ per atom, and 206 at the RPA's volume. The two methods' own moduli differ by no more than the error, so this doesn't settle which is the larger.", "Both methods' values here are for a cell whose shape is free, which is Reuss's bound. This crystal yields unevenly, so in r²SCAN+U Hill's mean, which a ground state's stiffness gives, is about 3% higher. That difference comes from the definition, and not from the method.", "At those volumes the RPA's energy lies 366, 91, 0, 39 and 195 meV per atom above the lowest of them, and r²SCAN+U's figures are 335, 77, 0, 65 and 237.", "r²SCAN+U's curve is scaled and tilted to fit the RPA's energies, which scatter about it by 3.3 meV per atom. The symmetry is kept, so nothing here tests whether the crystal is stable."], "on_the_method": {"uncertainty_of_the_calculation": {"bulk modulus": "17 GPa"}}}, "run_times": {"this_calculation": ["Our DFT code, r²SCAN+U relaxation in a fixed cell, 7 runs (4 atoms, 5,776 k-points): from 8 s (1 step) to 11 s (3 steps) on 16 vCPUs (AMD EPYC), summing to 68 s."]}}